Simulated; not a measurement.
{"series": "Ions by the loss of X from Se(SH)X, in the gas", "what_changes": "the ligand X", "about": "These values are gathered from the members' own records, and the series may have further members that aren't given here. A pair of members is compared in the methods that have both. The methods disagree on it if two put it in opposite orders, each by more than any stated margin, and it's otherwise too close to tell if one is within that margin. Signs are counted likewise. A percentage is null where the mean size is within the margin. Agreement between methods doesn't show that they're right.", "quantities": [{"quantity": "the threshold at 0 K of dissociative attachment, with the electron on what is lost, in eV", "methods_and_checks": ["A threshold is the least energy that an electron has to bring for the parts at rest, with no barrier or resonance calculated, and a negative one means that the step gives out energy. Single points in PySCF, in a triple-zeta basis with diffuse functions (quadruple zeta for CCSD(T)), on ωB97X-D3(BJ) structures, with a shared spin–orbit shift and, unless the value is vertical, zero-point energy. A member may never have been made. Each ion has the lowest form that any start reached. Other isomers weren't searched for, and may lie lower. Thresholds of attachment aren't checked against measurements."], "members": [{"member": "e⁻ + SeH(SH) → Se(SH) + H⁻ (X = H)", "ωB97M-V": 2.07, "PBE0-D3(BJ)": 2.16, "r²SCAN-D4": 2.05, "B2GP-PLYP-D3(BJ)": 2.24, "CCSD(T)": 2.14}, {"member": "e⁻ + SeMe(SH) → Se(SH) + CH3⁻ (X = Me)", "ωB97M-V": 2.33, "PBE0-D3(BJ)": 2.41, "r²SCAN-D4": 2.27, "B2GP-PLYP-D3(BJ)": 2.36, "CCSD(T)": 2.32}, {"member": "e⁻ + SeCl(SH) → Se(SH) + Cl⁻ (X = Cl)", "ωB97M-V": -1.2, "PBE0-D3(BJ)": -1.1, "r²SCAN-D4": -1.17, "B2GP-PLYP-D3(BJ)": -1.2, "CCSD(T)": -1.17}, {"member": "e⁻ + Se(SH)2 → Se(SH) + SH⁻ (X = SH, sulfanyl)", "ωB97M-V": -0.13, "PBE0-D3(BJ)": -0.01, "r²SCAN-D4": -0.1, "B2GP-PLYP-D3(BJ)": -0.08, "CCSD(T)": -0.13}], "agreement": {"margin": 0.05, "all methods": {"on_each_member's_sign": {"agree": 3, "disagree": 0, "too_close_to_tell": 1}, "on_each_pair's_order": {"agree": 6, "disagree": 0}}, "PBE0-D3(BJ) against ωB97M-V": {"on_each_member's_sign": {"agree": 3, "disagree": 0, "too_close_to_tell": 1}, "on_each_pair's_order": {"agree": 6, "disagree": 0}, "mean_difference": 0.0975, "mean_absolute_difference_as_percent_of_the_mean_size": 6.8, "mean_absolute_difference_in_changes_between_members_as_percent_of_their_mean_size": 1.0}, "r²SCAN-D4 against ωB97M-V": {"on_each_member's_sign": {"agree": 4, "disagree": 0}, "on_each_pair's_order": {"agree": 6, "disagree": 0}, "mean_difference": -0.005, "mean_absolute_difference_as_percent_of_the_mean_size": 2.4, "mean_absolute_difference_in_changes_between_members_as_percent_of_their_mean_size": 2.5}, "B2GP-PLYP-D3(BJ) against ωB97M-V": {"on_each_member's_sign": {"agree": 4, "disagree": 0}, "on_each_pair's_order": {"agree": 6, "disagree": 0}, "mean_difference": 0.0625, "mean_absolute_difference_as_percent_of_the_mean_size": 4.4, "mean_absolute_difference_in_changes_between_members_as_percent_of_their_mean_size": 4.1}, "CCSD(T) against ωB97M-V": {"on_each_member's_sign": {"agree": 4, "disagree": 0}, "on_each_pair's_order": {"agree": 6, "disagree": 0}, "mean_difference": 0.0225, "mean_absolute_difference_as_percent_of_the_mean_size": 1.9, "mean_absolute_difference_in_changes_between_members_as_percent_of_their_mean_size": 2.1}}}, {"quantity": "the threshold at 0 K of dissociative ionisation, in eV", "methods_and_checks": ["A threshold is the least energy that an electron has to bring for the parts at rest, with no barrier or resonance calculated, and a negative one means that the step gives out energy. Single points in PySCF, in a triple-zeta basis with diffuse functions (quadruple zeta for CCSD(T)), on ωB97X-D3(BJ) structures, with a shared spin–orbit shift and, unless the value is vertical, zero-point energy. A member may never have been made. Each ion has the lowest form that any start reached. Other isomers weren't searched for, and may lie lower. The check that follows covers only the members that are marked as within it. On 16 measured thresholds of dissociative ionisation (of halomethanes, three hydrides and three carbonyls), ωB97M-V is off by a mean of 0.25 eV (2.1%), which passes the limit of 3% that was set beforehand, as do its trends."], "members": [{"member": "e⁻ + SeH(SH) → Se(SH)⁺ + H + 2 e⁻ (X = H)", "note": "The methods disagree on the spin of Se(SH)⁺: the singlet is lower in ωB97M-V, by up to 0.02 eV. The relaxed Se(SH)⁺ is taken as the triplet in every method.", "ωB97M-V": 11.92, "PBE0-D3(BJ)": 11.8, "r²SCAN-D4": 11.78, "B2GP-PLYP-D3(BJ)": 11.78, "CCSD(T)": 11.96}, {"member": "e⁻ + SeMe(SH) → Se(SH)⁺ + CH3 + 2 e⁻ (X = Me)", "note": "The methods disagree on the spin of Se(SH)⁺: the singlet is lower in ωB97M-V, by up to 0.02 eV. The relaxed Se(SH)⁺ is taken as the triplet in every method.", "ωB97M-V": 11.46, "PBE0-D3(BJ)": 11.4, "r²SCAN-D4": 11.18, "B2GP-PLYP-D3(BJ)": 11.34, "CCSD(T)": 11.48}, {"member": "e⁻ + SeCl(SH) → Se(SH)⁺ + Cl + 2 e⁻ (X = Cl)", "note": "The methods disagree on the spin of Se(SH)⁺: the singlet is lower in ωB97M-V, by up to 0.02 eV. The relaxed Se(SH)⁺ is taken as the triplet in every method.", "ωB97M-V": 11.47, "PBE0-D3(BJ)": 11.48, "r²SCAN-D4": 11.44, "B2GP-PLYP-D3(BJ)": 11.35, "CCSD(T)": 11.45}, {"member": "e⁻ + Se(SH)2 → Se(SH)⁺ + SH + 2 e⁻ (X = SH, sulfanyl)", "note": "The methods disagree on the spin of Se(SH)⁺: the singlet is lower in ωB97M-V, by up to 0.02 eV. The relaxed Se(SH)⁺ is taken as the triplet in every method.", "ωB97M-V": 11.22, "PBE0-D3(BJ)": 11.24, "r²SCAN-D4": 11.15, "B2GP-PLYP-D3(BJ)": 11.13, "CCSD(T)": 11.23}], "agreement": {"margin": 0.05, "all methods": {"on_each_member's_sign": {"agree": 4, "disagree": 0}, "on_each_pair's_order": {"agree": 4, "disagree": 0, "too_close_to_tell": 2}}, "PBE0-D3(BJ) against ωB97M-V": {"on_each_member's_sign": {"agree": 4, "disagree": 0}, "on_each_pair's_order": {"agree": 5, "disagree": 0, "too_close_to_tell": 1}, "mean_difference": -0.0375, "mean_absolute_difference_as_percent_of_the_mean_size": 0.5, "mean_absolute_difference_in_changes_between_members_as_percent_of_their_mean_size": 23.2}, "r²SCAN-D4 against ωB97M-V": {"on_each_member's_sign": {"agree": 4, "disagree": 0}, "on_each_pair's_order": {"agree": 4, "disagree": 0, "too_close_to_tell": 2}, "mean_difference": -0.13, "mean_absolute_difference_as_percent_of_the_mean_size": 1.1, "mean_absolute_difference_in_changes_between_members_as_percent_of_their_mean_size": 38.9}, "B2GP-PLYP-D3(BJ) against ωB97M-V": {"on_each_member's_sign": {"agree": 4, "disagree": 0}, "on_each_pair's_order": {"agree": 5, "disagree": 0, "too_close_to_tell": 1}, "mean_difference": -0.118, "mean_absolute_difference_as_percent_of_the_mean_size": 1.0, "mean_absolute_difference_in_changes_between_members_as_percent_of_their_mean_size": 7.1}, "CCSD(T) against ωB97M-V": {"on_each_member's_sign": {"agree": 4, "disagree": 0}, "on_each_pair's_order": {"agree": 5, "disagree": 0, "too_close_to_tell": 1}, "mean_difference": 0.0125, "mean_absolute_difference_as_percent_of_the_mean_size": 0.2, "mean_absolute_difference_in_changes_between_members_as_percent_of_their_mean_size": 9.0}}}, {"quantity": "the threshold at 0 K of dissociative attachment, with the electron on what remains, in eV", "methods_and_checks": ["A threshold is the least energy that an electron has to bring for the parts at rest, with no barrier or resonance calculated, and a negative one means that the step gives out energy. Single points in PySCF, in a triple-zeta basis with diffuse functions (quadruple zeta for CCSD(T)), on ωB97X-D3(BJ) structures, with a shared spin–orbit shift and, unless the value is vertical, zero-point energy. A member may never have been made. Each ion has the lowest form that any start reached. Other isomers weren't searched for, and may lie lower. Thresholds of attachment aren't checked against measurements."], "members": [{"member": "e⁻ + SeH(SH) → Se(SH)⁻ + H (X = H)", "ωB97M-V": 0.91, "PBE0-D3(BJ)": 0.88, "r²SCAN-D4": 0.9, "B2GP-PLYP-D3(BJ)": 0.85, "CCSD(T)": 0.88}, {"member": "e⁻ + SeMe(SH) → Se(SH)⁻ + CH3 (X = Me)", "ωB97M-V": 0.46, "PBE0-D3(BJ)": 0.48, "r²SCAN-D4": 0.31, "B2GP-PLYP-D3(BJ)": 0.41, "CCSD(T)": 0.4}, {"member": "e⁻ + SeCl(SH) → Se(SH)⁻ + Cl (X = Cl)", "ωB97M-V": 0.46, "PBE0-D3(BJ)": 0.56, "r²SCAN-D4": 0.57, "B2GP-PLYP-D3(BJ)": 0.42, "CCSD(T)": 0.37}, {"member": "e⁻ + Se(SH)2 → Se(SH)⁻ + SH (X = SH, sulfanyl)", "ωB97M-V": 0.21, "PBE0-D3(BJ)": 0.33, "r²SCAN-D4": 0.28, "B2GP-PLYP-D3(BJ)": 0.2, "CCSD(T)": 0.14}], "agreement": {"margin": 0.05, "all methods": {"on_each_member's_sign": {"agree": 4, "disagree": 0}, "on_each_pair's_order": {"agree": 4, "disagree": 0, "too_close_to_tell": 2}}, "PBE0-D3(BJ) against ωB97M-V": {"on_each_member's_sign": {"agree": 4, "disagree": 0}, "on_each_pair's_order": {"agree": 5, "disagree": 0, "too_close_to_tell": 1}, "mean_difference": 0.0525, "mean_absolute_difference_as_percent_of_the_mean_size": 13.2, "mean_absolute_difference_in_changes_between_members_as_percent_of_their_mean_size": 25.2}, "r²SCAN-D4 against ωB97M-V": {"on_each_member's_sign": {"agree": 4, "disagree": 0}, "on_each_pair's_order": {"agree": 4, "disagree": 0, "too_close_to_tell": 2}, "mean_difference": 0.005, "mean_absolute_difference_as_percent_of_the_mean_size": 16.7, "mean_absolute_difference_in_changes_between_members_as_percent_of_their_mean_size": 41.0}, "B2GP-PLYP-D3(BJ) against ωB97M-V": {"on_each_member's_sign": {"agree": 4, "disagree": 0}, "on_each_pair's_order": {"agree": 5, "disagree": 0, "too_close_to_tell": 1}, "mean_difference": -0.04, "mean_absolute_difference_as_percent_of_the_mean_size": 7.8, "mean_absolute_difference_in_changes_between_members_as_percent_of_their_mean_size": 7.6}, "CCSD(T) against ωB97M-V": {"on_each_member's_sign": {"agree": 4, "disagree": 0}, "on_each_pair's_order": {"agree": 5, "disagree": 0, "too_close_to_tell": 1}, "mean_difference": -0.0625, "mean_absolute_difference_as_percent_of_the_mean_size": 12.3, "mean_absolute_difference_in_changes_between_members_as_percent_of_their_mean_size": 9.0}}}]}